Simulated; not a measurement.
{"title": "Ge₂H₆(g) + H* → GeH₃* + GeH₄(g), at a surface Si atom on H-covered Si(001)-2×1, strained by −3.0% in its plane", "sort": "exchange with a surface group", "process": "epitaxy on Si from the vapour, or its doping, pretreatment or contamination", "equation": "Ge₂H₆(g) + H* → GeH₃* + GeH₄(g)", "surface": "H-covered Si(001)-2×1, strained by −3.0% in its plane: rows of dimers, eight to a cell. Each dangling bond bears H. The site is a surface Si atom. In the equation, * marks a group on the surface.", "molecules": ["digermane"], "series": [{"series": "exchange with a surface group, as the strain changes (reaction: Ge₂H₆(g) + H* → GeH₃* + GeH₄(g); crystal: Si; face: (001)-2×1; cover of the other sites: H; at a surface Si atom)", "what_changes": "the strain", "here": "strained by −3.0% in its plane"}, {"series": "exchange with a surface group, as the reaction changes (crystal: Si; face: (001)-2×1; cover of the other sites: H; strain: strained by −3.0% in its plane; at a surface Si atom)", "what_changes": "the reaction", "here": "Ge₂H₆(g) + H* → GeH₃* + GeH₄(g)"}], "method": {"slab": "The slab has 7 atomic layers, and was built, before its strain, at the bulk's r²SCAN+rVV10 lattice constants. Its lowest two layers are held, as is the underside's ending of H. The top's reconstruction and cover were chosen, and weren't tested against others. For this record DFT relaxed all but the 64 held atoms of the slab's 160 (Si₁₁₂H₄₈), in a periodic cell of 14.91 by 14.91 Å at 90° (2.22 nm²) that is 27.5 Å high.", "dft": "Plane-wave PAW DFT in our DFT code, with a cutoff of 510 eV (around which the plane waves fade out), the single k-point (0.25, 0.25), Gaussian smearing of 0.02 eV and a dipole correction. Each gas is one molecule in a box, at the same cutoff. Structures were converged on r²SCAN+rVV10's own forces, to 0.03 eV/Å unless a doubt says otherwise, by our optimiser, in which a learned potential only chooses the next point. Each energy is then a single point with a search for lower electronic states, magnetic ones included. The values in HSE06-D3(BJ), rev-vdW-DF2, RPBE and ωB97M-V are such single points on r²SCAN+rVV10's structures, and not those methods' own minima or saddles. RPBE has no dispersion term, so can put a state that dispersion binds, as it does a large adsorbed molecule, far too high.", "search": "Paths were searched with the potential PET-MAD (PET-MAD-S 1.6, learned from r²SCAN without spin), with D3(BJ) added. From 2 choices of reacting atoms it relaxed 112 poses with the bonds half made, tried to climb from 16 of them to saddles, and drove the bonds from 10 other starts, and found 5 paths, repeats included. The choices were of these sorts: the two bonds swap partners; the molecule's Ge atom gives one of its own H atoms to the leaving group, and takes the surface's. 3 of the lowest paths were then tried in DFT. The record gives one that runs downhill from the gas if there is one, and otherwise the lowest, preferring those without side reactions. Each saddle has a negative curvature in DFT, and was followed down on both sides. A lower path, or another reaction altogether, may exist. Any barrier between the gas and the path's start wasn't searched for in DFT.", "clusters": "A value “on a cluster” is the slab's in ωB97M-V, plus the named method's less ωB97M-V's on H16Ge2Si4, which is cut from each structure around the reacting atoms, with H on its 8 cut bonds. A gas is its own cluster. Those runs are our DFT code's, all-electron and scalar-relativistic, with the functionals in x2c-TZVPPall with added diffuse functions, and with no counterpoise correction. CCSD(T) is on restricted Hartree–Fock orbitals, with a frozen core and frozen natural orbitals, in x2c-TZVPPall, and MP2 adds the step to x2c-QZVPPall with diffuse functions, without extrapolating. Whatever the cluster leaves out, such as most of a molecule's binding by dispersion, stays the hybrid's. As a test of the cut, the change from r²SCAN+rVV10 to ωB97M-V in the reaction energy differs by 0.04 eV between cluster and slab, or 29% of that value.", "zero_point_terms": "They are harmonic, from the vibrations of 14 atoms at and around the reacting bonds, with all the others held. Each is for r²SCAN+rVV10's own states, and needn't suit a method whose value is between others.", "warnings": "The optimiser's points go through the program's interface for dynamics, which can warn of a trajectory's energy whenever the search jumps to an unrelated structure. A real change of electronic state at a given structure shows against its single point, and is then listed as a doubt."}, "known_errors": ["This sort of step hasn't been checked against measurements. Where 17 of our saddles' energies from the gas were set against experiments, mostly for small molecules on silicon and metals, r²SCAN+rVV10 was off by 0.38 eV on average (70% of their mean size), and too low in 16. On the same structures the error was 0.30 eV (55%) in rev-vdW-DF2, 0.28 eV (51%) in RPBE.", "In 94 random steps of this kind, a second search with two to four times the tries found a path more than 0.1 eV lower, or one with no barrier, in 6, where barriers averaged 1.0 eV. Six slower ones hadn't ended, and neither search can find a mechanism that wasn't among its routes.", "On our structures, mostly of non-metals, VASP's single points repeated 133 of r²SCAN+rVV10's barriers to 0.008 eV on average (1% of their mean size), and 159 reaction energies to 0.012 eV (1%). A finer k-mesh moved such values by under 0.01 eV on average (under 1%), and by 0.17 eV at most.", "Energies are electronic ones, extrapolated to no smearing, with no zero-point, thermal or entropy terms and no spin–orbit coupling. They hold for this slab and coverage, and the slab's size wasn't varied for this case."], "doubts": ["Some of these results are doubtful; see the notes after them."], "reacting_bonds": {"site_and_mechanism": "the two bonds swap partners", "bonds_to_form": ["Ge161–Si11", "Ge162–H159"], "bonds_to_break": ["Ge161–Ge162", "Si11–H159"]}, "outcome": "One saddle was found on the path.", "values": [{"quantity": "barrier", "definition": "The energy of the saddle less that of the path's start.", "eV": null}, {"quantity": "saddle's energy from the gas", "definition": "The energy of the saddle less that of the reactants apart. It's negative where the saddle lies below the gas's level.", "eV": null}, {"quantity": "reverse barrier", "definition": "The energy of the saddle less that of the path's end.", "eV": null}, {"quantity": "largest rise", "definition": "Each method's own largest rise from one state to a later one, between the reactants and the products, among the states that it calculated. In r²SCAN+rVV10 it's from the path's start to the saddle.", "eV": null}, {"quantity": "adsorption energy", "definition": "The energy of the path's start less that of the reactants apart. It's negative where the gas binds, before it reacts. Only places near the reacting sites were searched.", "eV": {"r²SCAN+rVV10": -0.3, "CCSD(T) on a cluster": -0.42, "HSE06-D3(BJ)": -0.49, "rev-vdW-DF2": -0.29, "RPBE": 0.42, "ωB97M-V": -0.43}, "agreement": "The slab's 4 methods with dispersion agree on the sign, and span 0.20 eV, or 67% of r²SCAN+rVV10's value. RPBE, without dispersion, has the opposite sign to r²SCAN+rVV10.", "zero_point_term_to_add_eV": {"r²SCAN+rVV10": 0.03}}, {"quantity": "reaction energy", "definition": "The energy of the products apart less that of the reactants apart. It's negative where the step releases energy. The surface after was relaxed from this path's end, and may not be in its lowest form.", "eV": {"r²SCAN+rVV10": -0.14, "CCSD(T) on a cluster": -0.18, "HSE06-D3(BJ)": -0.27, "rev-vdW-DF2": -0.16, "RPBE": 0.07, "ωB97M-V": -0.16}, "agreement": "The slab's 4 methods with dispersion agree on the sign, and span 0.13 eV, or 93% of r²SCAN+rVV10's value. RPBE, without dispersion, has the opposite sign to r²SCAN+rVV10.", "zero_point_term_to_add_eV": {"r²SCAN+rVV10": -0.02}}, {"quantity": "reaction energy before anything leaves", "definition": "The energy of the path's end less that of the reactants apart.", "eV": {"r²SCAN+rVV10": -0.32, "CCSD(T) on a cluster": -0.4, "HSE06-D3(BJ)": -0.51, "rev-vdW-DF2": -0.32, "RPBE": 0.23, "ωB97M-V": -0.4}, "agreement": "The slab's 4 methods with dispersion agree on the sign, and span 0.19 eV, or 59% of r²SCAN+rVV10's value. RPBE, without dispersion, has the opposite sign to r²SCAN+rVV10.", "zero_point_term_to_add_eV": {"r²SCAN+rVV10": 0.02}}, {"quantity": "desorption energy of what leaves", "definition": "The energy of the products apart less that of the path's end. It includes the surface's relaxation afterwards, and no barrier to it was searched for.", "eV": {"r²SCAN+rVV10": 0.18, "CCSD(T) on a cluster": 0.22, "HSE06-D3(BJ)": 0.25, "rev-vdW-DF2": 0.16, "RPBE": -0.16, "ωB97M-V": 0.24}, "agreement": "The slab's 4 methods with dispersion agree on the sign, and span 0.09 eV, or 50% of r²SCAN+rVV10's value. RPBE, without dispersion, has the opposite sign to r²SCAN+rVV10.", "zero_point_term_to_add_eV": {"r²SCAN+rVV10": -0.04}}], "notes": ["No rate is given, since the barrier or the vibrations that were calculated don't support one."], "states": {"about": "All of these are r²SCAN+rVV10's, unless a key names another method. An atom's number is its place in the cell, and a bonded neighbour is any atom within about 1.3 times the sum of the covalent radii, which at a saddle can be a mere contact. Energies count from the surface before the step, with any arriving gas far away. An imaginary wavenumber is from DFT's curvature along a direction that the optimiser's model gave, so its size is a lower limit. Stiff vibrations are the harmonic ones above 1300 cm⁻¹, of the atoms around the reacting bonds alone. Bader's charges are left out where their basins were doubtful, and on a slab with covalent bonds between like atoms, where their signs can mislead. Löwdin's are on another scale, and are too positive by the electrons that their orbitals miss, as their mean shows. A slab's gap and edges are those of the whole thin slab at its k-points, surface states and underside included, so they aren't the material's own. Those points omit Γ, so they can overstate even the slab's gap, and serve only to compare states. Where a molecule has no bound empty level, its LUMO is a state of its box. The dipole is the whole cell's, and is positive where its positive end is on top.", "in_order": [{"state": "the surface before the step", "is": "a minimum", "lengths_Å": {"Si11–H159": 1.49}, "stiff_vibrations_per_cm": [2159, 2165], "bonded_neighbours_Å": {"Si11": "H159 1.49, Si23 2.33, Si27 2.33, Si12 2.40", "H159": "Si11 1.49"}, "loewdin_charges_e": {"Si11": 0.15, "H159": -0.04, "mean of all atoms": 0.04}, "gap_eV": {"r²SCAN+rVV10": 1.74, "HSE06-D3(BJ)": 2.22}, "band_edges_from_the_vacuum_eV": {"r²SCAN+rVV10": {"highest_filled": -5.13, "lowest_empty": -3.39}, "HSE06-D3(BJ)": {"highest_filled": -5.39, "lowest_empty": -3.17}}, "dipole_e_Å": 0.26}, {"state": "the arriving gas", "is": "a molecule of Ge₂H₆", "lengths_Å": {"Ge161–Ge162": 2.4}, "stiff_vibrations_per_cm": [2136, 2141, 2145, 2146, 2155, 2156], "bonded_neighbours_Å": {"Ge161": "H168 1.52, H167 1.52, H166 1.52, Ge162 2.40", "Ge162": "H164 1.52, H165 1.52, H163 1.52, Ge161 2.40"}, "loewdin_charges_e": {"Ge161": 0.28, "Ge162": 0.28, "mean of all atoms": 0.04}, "homo_lumo_gap_eV": {"r²SCAN+rVV10": 6.99, "HSE06-D3(BJ)": 7.16}}, {"state": "the path's start", "is": "a minimum", "energy_eV": -0.3, "lengths_Å": {"Ge161–Si11": 4.13, "Ge162–H159": 2.87, "Ge161–Ge162": 2.41, "Si11–H159": 1.49}, "stiff_vibrations_per_cm": [2116, 2124, 2130, 2136, 2137, 2143, 2161, 2179], "bonded_neighbours_Å": {"Si11": "H159 1.49, Si23 2.33, Si27 2.33, Si12 2.39", "H159": "Si11 1.49", "Ge161": "H167 1.53, H166 1.53, H168 1.53, Ge162 2.41", "Ge162": "H163 1.53, H164 1.53, H165 1.53, Ge161 2.41"}, "loewdin_charges_e": {"Si11": 0.16, "H159": -0.07, "Ge161": 0.25, "Ge162": 0.25, "mean of all atoms": 0.04}, "gap_eV": {"r²SCAN+rVV10": 1.74, "HSE06-D3(BJ)": 2.22}, "dipole_e_Å": 0.25}, {"state": "the saddle", "is": "a saddle", "energy_eV": 2.49, "lengths_Å": {"Ge161–Si11": 3.12, "Ge162–H159": 1.8, "Ge161–Ge162": 2.91, "Si11–H159": 2.35}, "angles_deg": {"Ge162–Ge161–Si11": 83, "H159–Si11–Ge161": 32, "Ge161–Ge162–H159": 32, "Si11–H159–Ge162": 146}, "imaginary_wavenumber_per_cm": 831, "stiff_vibrations_per_cm": [1631, 2031, 2118, 2136, 2142, 2165, 2197, 2201], "bonded_neighbours_Å": {"Si11": "Si23 2.34, Si27 2.34, Si12 2.41", "H159": "Ge161 1.68, Ge162 1.80", "Ge161": "H166 1.51, H168 1.52, H167 1.54, H159 1.68, Ge162 2.91", "Ge162": "H165 1.52, H163 1.52, H164 1.52, H159 1.80, Ge161 2.91"}, "loewdin_charges_e": {"Si11": -0.21, "H159": 0.02, "Ge161": 0.52, "Ge162": 0.41, "mean of all atoms": 0.04}, "gap_eV": {"r²SCAN+rVV10": 1.46, "HSE06-D3(BJ)": 1.86}, "dipole_e_Å": 0.83}, {"state": "the path's end", "is": "a minimum", "energy_eV": -0.32, "lengths_Å": {"Ge161–Si11": 2.38, "Ge162–H159": 1.52, "Ge161–Ge162": 4.09, "Si11–H159": 3.33}, "stiff_vibrations_per_cm": [2113, 2126, 2131, 2149, 2160, 2164, 2170, 2176], "bonded_neighbours_Å": {"Si11": "Si23 2.33, Si27 2.33, Si12 2.40, Ge161 2.38", "H159": "Ge162 1.52", "Ge161": "H166 1.53, H167 1.53, H168 1.53, Si11 2.38", "Ge162": "H165 1.52, H164 1.52, H163 1.52, H159 1.52"}, "loewdin_charges_e": {"Si11": 0.03, "H159": -0.08, "Ge161": 0.24, "Ge162": 0.37, "mean of all atoms": 0.04}, "gap_eV": {"r²SCAN+rVV10": 1.74, "HSE06-D3(BJ)": 2.22}, "dipole_e_Å": 0.29}, {"state": "the surface after the step", "is": "a minimum", "lengths_Å": {"Ge161–Si11": 2.38}, "stiff_vibrations_per_cm": [2118, 2131, 2134, 2159], "bonded_neighbours_Å": {"Si11": "Si23 2.33, Si27 2.33, Si12 2.40, Ge161 2.38", "Ge161": "H167 1.53, H166 1.53, H168 1.53, Si11 2.38"}, "loewdin_charges_e": {"Si11": 0.04, "Ge161": 0.25, "mean of all atoms": 0.04}, "gap_eV": {"r²SCAN+rVV10": 1.74, "HSE06-D3(BJ)": 2.22}, "band_edges_from_the_vacuum_eV": {"r²SCAN+rVV10": {"highest_filled": -5.14, "lowest_empty": -3.4}, "HSE06-D3(BJ)": {"highest_filled": -5.4, "lowest_empty": -3.18}}, "dipole_e_Å": 0.26}, {"state": "the leaving gas", "is": "a molecule of GeH₄", "lengths_Å": {"Ge162–H159": 1.52}, "stiff_vibrations_per_cm": [2165, 2174, 2175, 2176], "bonded_neighbours_Å": {"H159": "Ge162 1.52", "Ge162": "H163 1.52, H164 1.52, H159 1.52, H165 1.52"}, "loewdin_charges_e": {"H159": -0.04, "Ge162": 0.39, "mean of all atoms": 0.04}, "homo_lumo_gap_eV": {"r²SCAN+rVV10": 8.5, "HSE06-D3(BJ)": 8.66}}]}, "structures": {"about": "Positions in Å of the reacting groups and the atoms that hold them, with the vacuum along +z. The slab is periodic in its plane, so two bonded atoms may be printed a cell apart. The minima and saddles are r²SCAN+rVV10's.", "the path's start": "Si11 8.18 7.46 15.20; Si12 10.56 7.46 15.18; Si23 7.55 5.59 13.96; Si27 7.55 9.32 13.96; H159 7.68 7.45 16.60; Ge161 5.56 6.25 18.15; Ge162 5.59 8.66 18.15; H163 4.35 9.21 18.85; H164 6.83 9.19 18.87; H165 5.60 9.19 16.72; H166 6.77 5.69 18.88; H167 4.29 5.73 18.82; H168 5.59 5.72 16.72", "the saddle": "Si11 8.05 7.43 15.36; Si12 10.46 7.45 15.22; Si23 7.57 5.64 13.95; Si27 7.55 9.26 13.98; H159 6.52 7.83 17.11; Ge161 6.23 6.26 17.60; Ge162 5.68 9.07 18.11; H163 4.41 8.83 18.91; H164 6.86 9.52 18.96; H165 5.47 9.94 16.89; H166 7.55 5.86 18.22; H167 5.11 6.18 18.67; H168 5.73 5.57 16.35", "the path's end": "Si11 8.11 7.44 15.22; Si12 10.51 7.45 15.21; Si23 7.56 5.59 13.92; Si27 7.54 9.32 13.95; H159 9.44 9.25 17.69; Ge161 7.10 7.25 17.36; Ge162 9.75 9.89 19.04; H163 9.06 9.10 20.14; H164 11.25 9.87 19.25; H165 9.25 11.32 19.03; H166 8.08 6.65 18.37; H167 6.63 8.61 17.89; H168 5.89 6.33 17.26"}, "notes_on_the_results": {"doubts": ["Another proposed path, which might be lower, came to nothing in DFT. A fragment took another site first."]}, "run_times": ["relaxations with the learned potential PET-MAD and D3(BJ) (160 atoms): 23 s on 8 vCPUs (AMD EPYC).", "search for the step's paths with the learned potential PET-MAD and D3(BJ) (168 atoms): 7,200 s on 16 vCPUs (AMD EPYC).", "r²SCAN+rVV10 relaxation in our DFT code, with the learned potential PET-MAD choosing the steps, 5 runs (160 to 168 atoms): 51 to 290 s each on 16 vCPUs (AMD EPYC).", "r²SCAN+rVV10 single point in our DFT code, with a search for lower electronic states, 8 runs (160 to 168 atoms): 93 to 201 s each on 16 vCPUs (AMD EPYC).", "r²SCAN+rVV10 relaxation of a molecule in our DFT code, with the learned potential PET-MAD choosing the steps, 2 runs (5 to 8 atoms): 15 to 21 s each on 8 vCPUs (AMD EPYC).", "r²SCAN+rVV10 single point of a molecule in our DFT code, with a search for lower electronic states, 2 runs (5 to 8 atoms): 20 to 36 s each on 8 vCPUs (AMD EPYC, Intel Xeon).", "r²SCAN+rVV10 search for saddles and their ends in our DFT code, with the learned potential PET-MAD choosing the steps (168 atoms): 6,793 s on 16 vCPUs (AMD EPYC).", "rev-vdW-DF2 single point of a molecule in our DFT code, with a search for lower electronic states, 2 runs (5 to 8 atoms): 14 to 23 s each on 8 vCPUs (AMD EPYC, Intel Xeon).", "RPBE single point of a molecule in our DFT code, with a search for lower electronic states, 2 runs (5 to 8 atoms): 6 to 12 s each on 8 vCPUs (AMD EPYC, Intel Xeon).", "HSE06-D3(BJ) single point of a molecule in our DFT code, with a search for lower electronic states, 2 runs (5 to 8 atoms): 15 to 18 s each on 8 vCPUs (AMD EPYC).", "ωB97M-V single point of a molecule in our DFT code, with a search for lower electronic states, 2 runs (5 to 8 atoms): 35 to 39 s each on 8 vCPUs (AMD EPYC).", "rev-vdW-DF2 single point in our DFT code, with a search for lower electronic states (160 atoms): 97 s on 16 vCPUs (AMD EPYC).", "RPBE single point in our DFT code, with a search for lower electronic states (160 atoms): 101 s on 16 vCPUs (AMD EPYC).", "HSE06-D3(BJ) single point in our DFT code, with a search for lower electronic states (160 atoms): 19 s on one H200.", "ωB97M-V single point in our DFT code, with a search for lower electronic states (160 atoms): 62 s on one H200.", "rev-vdW-DF2 single points on 4 structures in our DFT code, with a search for lower electronic states (168 atoms): 250 s on 16 vCPUs (AMD EPYC).", "RPBE single points on 4 structures in our DFT code, with a search for lower electronic states (168 atoms): 182 s on 16 vCPUs (AMD EPYC).", "HSE06-D3(BJ) single points on 4 structures in our DFT code, with a search for lower electronic states (168 atoms): 85 s on one H200.", "ωB97M-V single points on 4 structures in our DFT code, with a search for lower electronic states (168 atoms): 260 s on one H200.", "r²SCAN+rVV10 force constants by finite differences in our DFT code, 5 runs (160 to 168 atoms): 524 to 1,045 s each on 16 vCPUs (AMD EPYC, Intel Xeon).", "r²SCAN+rVV10 force constants by finite differences in our DFT code, 2 runs (5 to 8 atoms): 55 to 106 s each on 8 vCPUs (AMD EPYC).", "single points of a molecule or a capped cluster in HSE06-D3(BJ), ωB97M-V, r²SCAN+rVV10, in a triple-zeta basis, in our DFT code, 7 runs (5 to 22 atoms): 4 to 20 s each on 8 vCPUs (AMD EPYC, Intel Xeon).", "CCSD(T) of a molecule or a capped cluster in a triple-zeta basis, with MP2 in a quadruple-zeta one, in our DFT code, 3 runs (5 to 14 atoms): 5 to 36 s each on 8 vCPUs (AMD EPYC).", "CCSD(T) of a molecule or a capped cluster in a triple-zeta basis, with MP2 in a quadruple-zeta one, in our DFT code, 4 runs (17 to 22 atoms): 33 to 154 s each on 16 vCPUs (AMD EPYC, Intel Xeon)."]}